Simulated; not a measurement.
{"formula": "Ag2CuAlO4", "space_group": "P2/m", "property": "electronic permittivity and Born charges", "method": {"name": "HSE06 perturbation theory, with the ions held, on the structure from r²SCAN, in its magnetic order", "program": "dft", "known_error": "In our tests of HSE06 on 15 magnetic insulators, beside four in which it gave no value or didn't finish, the electronic permittivity was typically 6% from the measured one, and no crystal's mean error was much over 10%, except in two compounds of Eu, whose values were 20 and 51% too high."}, "notes": ["The indices and the reflectance, at normal incidence, hold well below the gap and above the vibrations, and the polarisability is by Clausius and Mossotti's relation. A single permittivity is a mean over directions, and the single index and the reflectance follow from the mean electronic permittivity. The principal indices are listed lowest first, and the birefringence is their spread.", "Tensors have x along a and y in the plane of a and b, and a Born tensor is that of the atom at its site's listed position, with a row for each direction of the field. An element's sites are numbered in the structure's order.", "The structure's stability wasn't tested in HSE06.", "The remaining notes are on the crystal's structure and ground state.", "r²SCAN can choose the wrong magnetic order, or give one to a crystal that really has none."], "caution": "Some of these results are doubtful; see the notes after them.", "values": {"electronic_permittivity": 7.51, "refractive_index": 2.74, "principal_refractive_indices": [2.544, 2.803, 2.865], "birefringence": 0.321, "reflectance_below_the_gap": 0.217, "electronic_polarisability_Å3_per_formula_unit": 14.8, "electronic_permittivity_tensor": [[8.21, 0, 0.04], [0, 7.86, 0], [0.04, 0, 6.47]], "born_charges_e": [{"site": "Ag1", "mean": 1.2, "tensor": [[0.85, 0, -0.25], [0, 0.73, 0], [-0.03, 0, 2.01]]}, {"site": "Ag2", "mean": 1.16, "tensor": [[0.68, 0, 0.36], [0, 0.83, 0], [0.03, 0, 1.97]]}, {"site": "Cu", "mean": 2.44, "tensor": [[2.6, 0, 0.25], [0, 3.49, 0], [0.11, 0, 1.22]]}, {"site": "Al", "mean": 3.02, "tensor": [[4.38, 0, -0.74], [0, 3.02, 0], [-0.33, 0, 1.65]]}, {"site": "O1", "mean": -1.91, "tensor": [[-1.81, 0, 0.44], [0, -2.29, 0], [0.17, 0, -1.61]]}, {"site": "O2", "mean": -2.0, "tensor": [[-2.44, 0, -0.24], [0, -1.75, 0], [-0.07, 0, -1.81]]}]}, "structure": {"cell": {"a": 5.064, "b": 2.917, "c": 6.367, "beta": 105.37}, "sites": [["Ag", "1a", 0, 0, 0], ["Ag", "1e", 0.5, 0.5, 0], ["Cu", "1f", 0, 0.5, 0.5], ["Al", "1g", 0.5, 0, 0.5], ["O", "2m", 0.1261, 0, 0.3392], ["O", "2n", 0.3985, 0.5, 0.6597]], "relaxed_in": "r²SCAN", "starting_structure": "a calculated one, made by putting other elements into a structure from the Materials Project or the Crystallography Open Database and relaxing it with the learned potential PET-OMat"}, "ground_state": {"method": "r²SCAN", "program": "dft", "energy_above_hull_meV_per_atom": 0, "magnetic_order": "antiferromagnetic"}, "notes_on_the_results": {"notes": ["Where the gap without exact exchange is narrow or closed, as it is here, HSE06's electronic permittivity can be far off.", "The remaining notes are on the crystal's structure and ground state.", "Without a U, the gap in r²SCAN of a compound with moments on an open d shell can be several times too narrow."]}, "run_times": {"this_property": ["HSE06 single point (16 atoms, 48 k-points, spin-polarised): 32 s on 16 vCPUs (AMD EPYC).", "HSE06 DFPT permittivity and Born charges with their ground state (16 atoms, 48 k-points, further k-points of its own for the field's response, spin-polarised): 5.0 min on 32 vCPUs (AMD EPYC).", "Together these used 2.8 vCPU-hours."]}}